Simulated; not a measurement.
{"material": "amorphous Sb₃₀Te₃₈Se₃₂", "nominal_atomic_percent": {"Sb": 30.0, "Se": 32.0, "Te": 38.0}, "how_its_cells_were_made": "A learned potential (a NEP) cooled 6 melts of about 100 atoms (starting temperature 1200 K) at 0.7 K/ps, under 0.3 GPa, and another, PET-MAD, annealed them. VASP, in r²SCAN+rVV10 without spin, then relaxed each glass's atoms and volume at 0 K. The melts were cooled under a load, which was chosen to bring six trial glasses near their measured densities. So fast a quench leaves more disorder than a real glass has, and the composition may really crystallise or unmix.", "remarks": ["Some of these results are doubtful; see the notes after them."], "cell": "Number 3 of 5. One cell's values scatter about the glass's.", "atoms_in_the_cell": {"Sb": 30, "Se": 32, "Te": 38}, "structure": {"method": "A learned potential's quench, last relaxed in r²SCAN+rVV10 by our DFT code.", "cubic_cell_side_angstrom": 14.892, "positions_angstrom": {"Sb": [[14.03, 8.18, 0.45], [11.87, 11.6, 8.9], [8.42, 11.33, 0.72], [4.3, 1.34, 12.57], [1.63, 12.03, 6.27], [11.18, 11.45, 13.09], [9.66, 14.87, 1.47], [10.92, 7.6, 13.17], [0.38, 0.3, 1.99], [1.56, 5.37, 9.06], [11.9, 0.76, 7.56], [14.02, 8.32, 6.71], [1.34, 7.44, 12.49], [12.94, 2.76, 3.47], [6.26, 9.02, 2.87], [10.15, 3.87, 8.96], [5.89, 12.87, 11.88], [2.87, 12.3, 3.05], [4.41, 6.58, 5.02], [3.59, 2.46, 1.23], [11.0, 3.33, 14.6], [3.6, 13.75, 8.99], [4.79, 6.08, 11.21], [8.22, 4.88, 12.32], [2.86, 9.13, 8.84], [6.34, 11.6, 5.92], [4.07, 10.54, 0.03], [14.67, 11.19, 11.77], [12.06, 0.1, 11.45], [9.72, 9.22, 5.06]], "Se": [[8.66, 2.26, 13.13], [3.82, 13.61, 6.39], [12.45, 9.82, 11.47], [13.3, 6.41, 13.51], [8.89, 8.84, 2.56], [9.28, 6.03, 14.5], [1.49, 12.24, 8.87], [13.51, 4.4, 5.41], [3.67, 6.66, 8.24], [2.67, 9.63, 6.24], [13.45, 14.4, 9.33], [0.94, 12.75, 1.35], [11.61, 9.03, 0.37], [5.74, 6.46, 2.8], [5.31, 0.88, 0.04], [5.33, 11.76, 9.56], [13.72, 13.36, 12.89], [11.12, 4.6, 11.29], [8.44, 13.71, 14.36], [6.18, 9.07, 0.17], [3.78, 8.37, 12.09], [6.31, 0.42, 11.1], [11.0, 12.36, 1.31], [13.67, 10.85, 6.82], [8.95, 10.05, 13.3], [0.54, 8.27, 9.57], [11.87, 0.9, 0.4], [10.03, 1.26, 9.39], [4.98, 12.47, 1.56], [2.11, 5.05, 11.62], [2.65, 0.89, 3.09], [0.53, 10.08, 14.0]], "Te": [[13.14, 3.55, 8.27], [7.97, 12.46, 8.16], [10.21, 6.35, 5.58], [4.53, 3.76, 5.55], [5.63, 4.71, 13.55], [9.98, 9.48, 8.47], [9.34, 5.4, 3.11], [1.18, 1.25, 6.78], [13.54, 3.23, 11.01], [5.71, 3.02, 3.16], [7.61, 6.35, 8.61], [14.08, 10.37, 3.06], [10.43, 13.02, 6.84], [1.22, 4.01, 5.52], [8.22, 12.45, 4.02], [11.87, 5.03, 2.03], [7.08, 3.76, 9.43], [8.6, 3.18, 5.74], [10.51, 1.59, 4.39], [1.69, 6.65, 4.19], [1.09, 1.24, 14.21], [10.01, 12.98, 10.99], [7.02, 8.86, 6.07], [2.69, 6.61, 0.05], [6.7, 0.01, 3.8], [2.71, 9.54, 2.33], [7.31, 0.82, 6.38], [12.69, 8.15, 4.07], [11.88, 7.42, 8.4], [3.31, 2.98, 9.03], [14.21, 14.8, 5.26], [14.58, 3.62, 14.35], [11.97, 12.05, 3.68], [1.06, 1.51, 9.8], [8.41, 2.69, 0.76], [7.23, 7.74, 10.99], [0.99, 5.1, 1.65], [3.18, 13.51, 12.4]]}}, "density": {"method": "The volume that VASP's r²SCAN+rVV10 gave after the learned potential's quench.", "known_error": "It was about 4% under the measured density in 32 chalcogenide glasses and films.", "g_per_cm3": 5.54}, "thermal_conductivity": {"method": "Calculated by the harmonic theory of Allen and Feldman, in r²SCAN+rVV10 without spin, by our plane-wave PAW DFT code. That relaxed the cell's atoms again at its volume, to 0.003 eV/Å, and found its force constants by perturbation theory, at 300 eV and Γ. They were interpolated to 4×4×4 wavevectors. The long-ranged forces of the Born charges are left out in this cell, and the levels there are smeared by 0.05 eV. A mode's diffusivity sums its couplings to the others by the heat flux, and we gave that sum's delta function a Gaussian's standard deviation of 0.29 meV, which is four spacings of the lower half of the modes. The modes have Bose–Einstein statistics, and the structure is frozen at every temperature. Anharmonicity, the long free paths of sound waves, any electrons' heat and a film's interfaces are left out.", "known_error": "It usually reads low, and it failed its check on changes. For about 35 chalcogenide glasses and films at room temperature, it gave a median of about 0.75 of the measured value, and 0.6 to 1.15 for eight in ten. Most bulk selenides read about 0.7, as did Ge₂Sb₂Te₅, the best-measured film, while one laboratory's films and two Te-rich glasses mostly read high. It followed the changes among bulk Ge–Ga–Se glasses, but among like tellurides it did worse than assuming none. Other temperatures are unchecked, and many such glasses soften or crystallise below 600 K.", "at_300_k_w_per_m_k": 0.138, "along_x_y_and_z_at_300_k_w_per_m_k": [0.132, 0.146, 0.137], "by_temperature_w_per_m_k": {"100 K": 0.129, "150 K": 0.134, "200 K": 0.137, "250 K": 0.138, "300 K": 0.138, "400 K": 0.139, "500 K": 0.139, "600 K": 0.139}, "notes_on_the_results": {"cautions": ["Its response to a field was very uneven, or off by over 10% by the program's estimate, so it was run again without the field."]}}, "notes_on_the_results": {"remarks": ["1 of the 6 melts ended with crystallites or stacked layers, and is left out."]}, "run_times": ["r²SCAN+rVV10 relaxation, perturbation theory with a field and Allen–Feldman sums in our DFT code (100 atoms): 2,957 s on 16 vCPUs (AMD EPYC).", "r²SCAN+rVV10 relaxation, perturbation theory and Allen–Feldman sums in our DFT code (100 atoms): 3,406 s on 16 vCPUs (AMD EPYC)."]}